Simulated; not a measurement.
{"title": "NF₃ breaking its N–F bond, on bare Rh(111)", "sort": "an etchant's dissociation", "process": "chemical etching, by neutral molecules or atoms in a vacuum, with no ions, light or solvent", "equation": "the surface + NF₃(g) → 2 F (each on 2 Rh) + F (on 3 Rh) + N (on 3 Rh)", "notation": "A star marks an atom that is bound to the rest of the solid, a dot a dangling bond, and (g) one molecule or atom in the gas.", "surface": "bare Rh(111).", "molecules": ["NF₃, nitrogen trifluoride"], "series": [{"series": "A molecule breaks one of its bonds on a bare surface (the surface: bare Rh(111))", "what_changes": "the etchant", "here": "NF₃"}, {"series": "A molecule breaks one of its bonds on a bare surface (the etchant: NF₃)", "what_changes": "the surface and its site", "here": "bare Rh(111)"}], "method": {"slab": "The slab was cut from the bulk crystal, with 4 atomic layers. The lowest 2 are held at the bulk's places. For this record DFT relaxed all but the 32 held atoms of the slab's 64 (Rh₆₄), in a periodic cell of 10.71 by 10.71 Å at 120° (0.99 nm²) that is 25 Å high.", "dft": "Plane-wave PAW DFT, with a cutoff of 570 eV (around which the plane waves fade out), a 3×3 mesh of k-points centred on Γ, Gaussian smearing of 0.2 eV and a dipole correction. Each gas is one molecule in a box, at the same cutoff. Structures were converged on r²SCAN+rVV10's own forces, to 0.03 eV/Å unless a doubt says otherwise, by our optimiser, in which a learned potential only chooses the next point. Each energy is then a single point with a search for lower electronic states, magnetic ones included. That search keeps the metal's magnetic order. The values in rev-vdW-DF2 and RPBE are such single points on r²SCAN+rVV10's structures, and not those methods' own minima or saddles. RPBE has no dispersion term, so can put a state that dispersion binds, as it does a large adsorbed molecule, far too high.", "search": "Paths were searched with the potential PET-MAD (PET-MAD-S 1.6, learned from r²SCAN without spin), with D3(BJ) added. From 2 choices of reacting atoms it relaxed 112 poses with the bonds half made, tried to climb from 16 of them to saddles, and drove the bonds from 10 other starts, and found 17 paths, repeats included. The choices were of these sorts: with only F drawn to Rh; with F drawn to Rh and N to Rh. 4 of the lowest paths were then tried in DFT. The record gives one that runs downhill from the gas if there is one, and otherwise the lowest, preferring those without side reactions. Each saddle has a negative curvature in DFT, and was followed down on both sides. A lower path, or another reaction altogether, may exist. Any barrier between the gas and the path's start wasn't searched for in DFT. Beside those counts, a second search from 39 new starts, with another learned potential, offered DFT no further path. The lowest product was sought from poses of the whole gas, and then by 608 relaxations in another learned potential, with the fragments set down at random sites or as in like cases' products. DFT relaxed 4 of the forms that those searches gave. The times that are listed leave out those searches' runs on the potentials.", "zero_point_terms": "They are harmonic, from the vibrations of 5 atoms at and around the reacting bonds, with all the others held."}, "known_errors": ["This sort of step hasn't been checked against measurements. Where 17 saddles from the same search were set against experiments, mostly for small molecules on silicon and metals, r²SCAN+rVV10's energy from the gas was off by 0.38 eV on average (70% of their mean size), and too low in 16. In a related check of 14 measured bonds of H, O, Cl and I atoms to metals, r²SCAN+rVV10 overbound by a mean 12% (28% in the four with a halogen), where RPBE erred by 5%.", "In a random 44 steps with a whole barrier, a harder search from another seed moved that by a mean 0.04 eV (3%), and lowered no highest saddle by over 0.05 eV, but in two it found only a barrier 0.3 or 0.5 eV (5 or 48%) higher. Of eight with a partial or stray path, it lowered one by 1.05 eV (75% of those barriers' mean). Of 11 with no barrier, it gave a saddle in one. ", "Energies are electronic ones, extrapolated to no smearing, with no zero-point, thermal or entropy terms and no spin–orbit coupling. They hold for this slab and coverage, and the slab's size wasn't varied for this case."], "doubts": ["Some of these results are doubtful; see the notes after them."], "reacting_bonds": {"mechanism_searched": "One N–F bond parts. The halves were drawn towards open atoms of the surface, but are free to end anywhere, or to part further.", "site_and_mechanism": "with only F drawn to Rh", "bonds_to_break": ["F66–N65"], "pairs_that_the_search_drew_together": ["Rh49–F66"]}, "outcome": "One saddle was found on the path. The lowest product found with no other bond of the gas parted is F (on 3 Rh) + NF₂ (on 2 Rh).", "values": [{"quantity": "barrier", "definition": "The energy of the saddle less that of the path's start.", "eV": {"r²SCAN+rVV10": 0.05, "rev-vdW-DF2": 0.01, "RPBE": 0.04}, "agreement": "The slab's 2 methods with dispersion span 0.04 eV.", "zero_point_term_to_add_eV": {"r²SCAN+rVV10": -0.03}}, {"quantity": "saddle's energy from the gas", "definition": "The energy of the saddle less that of the reactants apart. It's negative where the saddle lies below the gas's level.", "eV": {"r²SCAN+rVV10": -0.55, "rev-vdW-DF2": -0.4, "RPBE": 0.33}, "agreement": "The slab's 2 methods with dispersion agree on the sign, and span 0.15 eV, or 27% of r²SCAN+rVV10's value. RPBE, without dispersion, has the opposite sign to r²SCAN+rVV10.", "zero_point_term_to_add_eV": {"r²SCAN+rVV10": -0.03}}, {"quantity": "reverse barrier", "definition": "The energy of the saddle less that of the path's end.", "eV": {"r²SCAN+rVV10": 6.44, "rev-vdW-DF2": 5.72, "RPBE": 5.17}, "agreement": "The slab's 2 methods with dispersion span 0.72 eV, or 11% of r²SCAN+rVV10's value.", "zero_point_term_to_add_eV": {"r²SCAN+rVV10": 0.03}}, {"quantity": "largest rise", "definition": "Each method's own largest rise from one state to a later one, between the reactants and the products, among the states that it calculated. In r²SCAN+rVV10 it's from the path's start to the saddle.", "eV": {"r²SCAN+rVV10": 0.05, "rev-vdW-DF2": 0.01, "RPBE": 0.33}, "agreement": "The slab's 2 methods with dispersion span 0.04 eV.", "zero_point_term_to_add_eV": {"r²SCAN+rVV10": -0.03}}, {"quantity": "adsorption energy", "definition": "The energy of the path's start less that of the reactants apart. It's negative where the gas binds, before it reacts. Only places near the reacting sites were searched.", "eV": {"r²SCAN+rVV10": -0.6, "rev-vdW-DF2": -0.41, "RPBE": 0.29}, "agreement": "The slab's 2 methods with dispersion agree on the sign, and span 0.19 eV, or 32% of r²SCAN+rVV10's value. RPBE, without dispersion, has the opposite sign to r²SCAN+rVV10.", "zero_point_term_to_add_eV": {"r²SCAN+rVV10": -0.01}}, {"quantity": "reaction energy", "definition": "The energy of the path's end less that of the reactants apart. It's negative where the step releases energy. The product is the minimum in which this path ends, and may not be the lowest.", "eV": {"r²SCAN+rVV10": -6.99, "rev-vdW-DF2": -6.12, "RPBE": -4.84}, "agreement": "The slab's 2 methods with dispersion agree on the sign, and span 0.87 eV, or 12% of r²SCAN+rVV10's value. RPBE, without dispersion, has the same sign as r²SCAN+rVV10.", "zero_point_term_to_add_eV": {"r²SCAN+rVV10": -0.06}}, {"quantity": "reaction energy to the lowest product found, with no further reaction", "definition": "The energy of the same bond's splitting, to the lowest product of a separate search over sites and conformers, which a learned potential proposed and DFT relaxed. No path to that product was calculated. This case's series take this value. In it N65 is bonded to F67, F68, Rh50 and Rh51; F66 is bonded to Rh64, Rh61 and Rh49. The path's own product is lower, but has reacted further.", "eV": {"r²SCAN+rVV10": -2.97, "rev-vdW-DF2": -2.55, "RPBE": -1.58}, "agreement": "The slab's 2 methods with dispersion agree on the sign, and span 0.42 eV, or 14% of r²SCAN+rVV10's value. RPBE, without dispersion, has the same sign as r²SCAN+rVV10."}], "rate_constants": {"about": "log₁₀ of rates in s⁻¹ over one saddle at one site, by harmonic transition-state theory. Each takes its method's energies, and r²SCAN+rVV10's quantum vibrations of the atoms that the zero-point terms cover, with those under 50 cm⁻¹ raised to that. The spread is that of the methods with dispersion. It isn't the whole error, since tunnelling, other paths, anharmonic motion and the other atoms' entropy are left out. None is given where a barrier is too low for the theory, or from a molecule that the method binds by under 3kT. They haven't been checked against measurements, and aren't rates of growth or etching.", "tables": [{"of": "From the gas over the saddle. It's for a free site and an ideal gas at 1 Torr, and holds while adsorbed molecules mostly desorb again. None is given where they would mostly fill the site.", "rates": [{"celsius": 600, "log10_per_second": {"r²SCAN+rVV10": null, "rev-vdW-DF2": 4.2, "RPBE": -0.1}}]}, {"of": "Backwards from the path's end over the saddle.", "rates": [{"celsius": 25, "log10_per_second": {"r²SCAN+rVV10": -96.7, "rev-vdW-DF2": -84.5, "RPBE": -75.2}, "spread_in_decades": 12.2}, {"celsius": 250, "log10_per_second": {"r²SCAN+rVV10": -49.7, "rev-vdW-DF2": -42.7, "RPBE": -37.4}, "spread_in_decades": 7.0}, {"celsius": 600, "log10_per_second": {"r²SCAN+rVV10": -24.8, "rev-vdW-DF2": -20.6, "RPBE": -17.4}, "spread_in_decades": 4.2}]}]}, "notes": ["In rev-vdW-DF2 the atoms' moments differ much from r²SCAN+rVV10's in the surface before the step, the path's start, the saddle and the path's end.", "In RPBE the atoms' moments differ much from r²SCAN+rVV10's in the surface before the step, the path's start, the saddle and the path's end."], "states": {"about": "All of these are r²SCAN+rVV10's, unless a key names another method. An atom's number is its place in the cell, and a bonded neighbour is any atom within about 1.3 times the sum of the covalent radii, which at a saddle can be a mere contact. Energies count from the surface before the step, with any arriving gas far away. An imaginary wavenumber is from DFT's curvature along a direction that the optimiser's model gave, so its size is a lower limit. Atoms' moments are Hirshfeld's. Where a molecule has no bound empty level, its LUMO is a state of its box. A d band's centre is taken from 10 eV below the Fermi level to 5 eV above. The dipole is the whole cell's, and is positive where its positive end is on top.", "in_order": [{"state": "the surface before the step", "is": "a minimum", "bonded_neighbours_Å": {"Rh49": "9 Rh at 2.66 to 2.68"}, "bader_charges_e": {"Rh49": -0.05}, "moments_muB": {"cell": 0.5, "Rh49": -0.46}, "work_function_eV": 5.22, "d_band_centres_from_the_fermi_level_eV": {"Rh49": -1.95}, "cell's_moment_by_method_muB": {"r²SCAN+rVV10": 0.5, "rev-vdW-DF2": 0.0, "RPBE": 0.0}, "dipole_e_Å": 0.01}, {"state": "the arriving gas", "is": "a molecule of NF₃", "lengths_Å": {"F66–N65": 1.38}, "bonded_neighbours_Å": {"N65": "F67 1.38, F68 1.38, F66 1.38", "F66": "N65 1.38"}, "bader_charges_e": {"N65": 0.88, "F66": -0.29}, "homo_lumo_gap_eV": {"r²SCAN+rVV10": 8.08}}, {"state": "the path's start", "is": "a minimum", "energy_eV": -0.6, "lengths_Å": {"F66–N65": 1.41, "Rh49–F66": 3.19}, "bonded_neighbours_Å": {"Rh49": "9 Rh at 2.64 to 2.70", "N65": "F66 1.41, F68 1.41, F67 1.41, Rh54 1.99", "F66": "N65 1.41"}, "bader_charges_e": {"Rh49": -0.03, "N65": 0.7, "F66": -0.29, "sum over the atoms from the gas": -0.16}, "moments_muB": {"cell": 0.69, "Rh49": -0.44, "N65": 0.0, "F66": 0.0}, "work_function_eV": 5.09, "dipole_e_Å": 0.07, "other_bonds_since_the_reactants": "Rh54–N65 formed"}, {"state": "the saddle", "is": "a saddle", "energy_eV": -0.55, "lengths_Å": {"F66–N65": 1.57, "Rh49–F66": 2.74}, "imaginary_wavenumber_per_cm": 225, "bonded_neighbours_Å": {"Rh49": "9 Rh at 2.64 to 2.70", "N65": "F67 1.39, F68 1.39, F66 1.57, Rh54 1.92", "F66": "N65 1.57"}, "bader_charges_e": {"Rh49": 0.03, "N65": 0.62, "F66": -0.36, "sum over the atoms from the gas": -0.3}, "moments_muB": {"cell": 0.67, "Rh49": -0.45, "N65": 0.0, "F66": -0.01}, "work_function_eV": 5.27, "dipole_e_Å": -0.02, "other_bonds_since_the_reactants": "Rh54–N65 formed"}, {"state": "the path's end", "is": "a minimum", "energy_eV": -6.99, "lengths_Å": {"F66–N65": 3.87, "Rh49–F66": 2.15}, "bonded_neighbours_Å": {"Rh49": "F66 2.15, 9 Rh at 2.62 to 2.74", "N65": "Rh50 1.88, Rh54 1.88, Rh55 1.88", "F66": "Rh61 2.15, Rh49 2.15"}, "bader_charges_e": {"Rh49": 0.17, "N65": -0.7, "F66": -0.62, "sum over the atoms from the gas": -2.59}, "moments_muB": {"cell": 2.8, "Rh49": -0.26, "N65": 0.01, "F66": -0.02}, "work_function_eV": 5.91, "dipole_e_Å": -0.38, "other_bonds_since_the_reactants": "Rh50–N65, Rh54–N65, Rh55–N65, Rh57–F67, Rh58–F67, Rh59–F68, Rh60–F68, Rh61–F66 and 1 more formed, and N65–F67 and N65–F68 parted"}]}, "structures": {"about": "Positions in Å of the reacting groups and the atoms that hold them, with the vacuum along +z. The minima and saddles are r²SCAN+rVV10's. The slab is periodic in its plane, so two bonded atoms may be printed a cell apart.", "the path's start": "Rh49 -0.01 6.17 12.49; Rh50 -1.36 8.50 12.49; Rh54 1.34 8.51 12.68; Rh55 -0.01 10.84 12.49; Rh57 5.36 6.18 12.50; Rh58 4.04 8.50 12.49; Rh59 2.69 10.84 12.49; Rh60 1.34 13.15 12.50; Rh61 -2.68 6.18 12.50; Rh62 6.70 8.51 12.50; N65 1.35 8.51 14.67; F66 0.72 7.44 15.33; F67 2.60 8.51 15.32; F68 0.73 9.60 15.32", "the saddle": "Rh49 -0.01 6.17 12.51; Rh50 -1.36 8.51 12.48; Rh54 1.35 8.51 12.68; Rh55 -0.01 10.84 12.49; Rh57 5.36 6.19 12.50; Rh58 4.04 8.51 12.49; Rh59 2.69 10.84 12.50; Rh60 1.34 13.15 12.50; Rh61 -2.68 6.18 12.50; Rh62 6.70 8.51 12.50; N65 1.23 8.34 14.59; F66 0.47 7.05 15.06; F67 2.38 8.18 15.35; F68 0.54 9.27 15.34", "the path's end": "Rh49 0.01 6.15 12.51; Rh50 -1.39 8.50 12.56; Rh54 1.40 8.47 12.58; Rh55 -0.02 10.87 12.56; Rh57 5.35 6.16 12.51; Rh58 4.01 8.51 12.51; Rh59 2.72 10.84 12.51; Rh60 1.31 13.13 12.53; Rh61 -2.66 6.20 12.51; Rh62 6.71 8.53 12.51; N65 0.01 9.28 13.56; F66 -1.34 5.69 14.12; F67 5.32 7.74 14.08; F68 2.49 12.26 14.11"}, "notes_on_the_results": {"doubts": ["In r²SCAN+rVV10 this slab is slightly lower with weak magnetic moments, which are probably an artefact of the functional.", "By the path's end, N65–F67 and N65–F68 parted too. The search didn't ask for that, and the energies include it."]}, "run_times": ["search for the step's paths with the learned potential PET-MAD and D3(BJ) (68 atoms): 2,022 s on 16 vCPUs (AMD EPYC).", "starts for a second search with the learned potential PET-MAD and D3(BJ) (68 atoms): 295 s on 8 vCPUs (AMD EPYC).", "searches for saddles and their ends with a learned potential, and not DFT (68 atoms): 29 s on one shared H100.", "r²SCAN+rVV10 relaxation, with the learned potential PET-MAD choosing the steps, 9 runs (64 to 68 atoms): 113 to 4,742 s each on 16 vCPUs (AMD EPYC, AMD EPYC 9755, AMD EPYC 9R45, Intel Xeon, Intel Xeon Platinum 8488C).", "r²SCAN+rVV10 single point, with a search for lower electronic states, 12 runs (64 to 68 atoms): 406 to 3,317 s each on 16 vCPUs (AMD EPYC, AMD EPYC 9755, Intel Xeon, Intel Xeon Platinum 8488C).", "r²SCAN+rVV10 relaxation of a molecule in the DFT code, with the learned potential PET-MAD choosing the steps (4 atoms): 17 s on 8 vCPUs (AMD EPYC).", "r²SCAN+rVV10 single point of a molecule in the DFT code, with a search for lower electronic states (4 atoms): 14 s on 8 vCPUs (AMD EPYC).", "r²SCAN+rVV10 search for saddles and their ends in the DFT code, with the learned potential PET-MAD choosing the steps (68 atoms): 11,687 s on 16 vCPUs (AMD EPYC).", "rev-vdW-DF2 single point, with a search for lower electronic states, 2 runs (64 to 68 atoms): 201 to 368 s each on 16 vCPUs (AMD EPYC, Intel Xeon 6975P-C).", "RPBE single point, with a search for lower electronic states, 2 runs (64 to 68 atoms): 304 to 396 s each on 16 vCPUs (AMD EPYC 9755, Intel Xeon).", "rev-vdW-DF2 single point of a molecule in the DFT code, with a search for lower electronic states (4 atoms): 11 s on 8 vCPUs (AMD EPYC).", "RPBE single point of a molecule in the DFT code, with a search for lower electronic states (4 atoms): 6 s on 8 vCPUs (AMD EPYC).", "rev-vdW-DF2 single points on 3 structures in the DFT code, with a search for lower electronic states (68 atoms): 863 s on 16 vCPUs (AMD EPYC).", "RPBE single points on 3 structures in the DFT code, with a search for lower electronic states (68 atoms): 1,257 s on 16 vCPUs (Intel Xeon).", "r²SCAN+rVV10 force constants by finite differences in the DFT code, 4 runs (64 to 68 atoms): 718 to 4,787 s each on 16 vCPUs (AMD EPYC, Intel Xeon).", "r²SCAN+rVV10 force constants by finite differences in the DFT code (4 atoms): 47 s on 8 vCPUs (AMD EPYC)."]}